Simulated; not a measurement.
{"formula": "Pd6In2B", "space_group": "Fm-3m", "property": "plasma frequency and Fermi velocity", "method": {"name": "r²SCAN", "program": "The DFT code and BoltzTraP2 26.3.1", "known_error": "In our tests on 28 metals, its plasma frequencies missed the measured ones by 13% in the median and were mostly too high, most of all in the magnets Fe and FeSn, at 1.7 and 2.6 times the measured."}, "notes": ["BoltzTraP2 interpolated the bands from 72 irreducible k-points. The sums over the Fermi surface are at 300 K, without spin–orbit coupling. The plasma frequency is Drude's, unscreened. All electrons are taken to have one mean free path λ, which isn't calculated. Correlations that make electrons heavier are left out."], "structure": {"cell": {"a": 8.168}, "sites": [["Pd", "24e", 0.2544, 0, 0], ["In", "8c", 0.25, 0.25, 0.25], ["B", "4a", 0, 0, 0]], "relaxed_in": "r²SCAN", "starting_structure": "a calculated one from the Alexandria database"}, "values": {"plasma_frequency_eV": 4.22, "rms_fermi_velocity_1e5_m_per_s": 5.14, "resistivity_times_mean_free_path_1e-16_ohm_m2": 15.3}, "ground_state": {"method": "r²SCAN", "program": "dft", "energy_above_hull_meV_per_atom": 0, "magnetic_order": "none"}, "notes_on_the_results": {"notes": ["On their own k-mesh, these sums have 0.39 states per eV and atom at the Fermi level."]}, "run_times": {"this_property": ["r²SCAN single point with band energies, 2 runs (9 atoms, 7×7×7 k-mesh): 12 s (bands at 29 k-points) and 12 s (bands at 72 k-points) on 4 vCPUs (AMD EPYC).", "r²SCAN single point with band energies (9 atoms, 7×7×7 k-mesh, bands at 320 k-points): 13 s on 16 vCPUs (AMD EPYC).", "BoltzTraP2, band interpolation and Boltzmann transport, 2 runs (9 atoms, 5 bands): 6 s (29 irreducible k-points) and 7 s (72 irreducible k-points) on 4 vCPUs (AMD EPYC).", "Together these used 5.9 vCPU-minutes."]}}